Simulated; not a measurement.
{"formula": "Sr2SnSi2", "space_group": "Cmmm", "property": "Bader charges", "method": {"name": "r²SCAN, with Bader's analysis of the density", "program": "our DFT code", "known_error": "In our tests on over 100 crystals, our DFT code's and VASP's mean charges of an element differed by 0.01 e in the median, and by about 0.3 e at most, in perchlorates, where our DFT code's match a calculation with all the electrons."}, "notes": ["A Bader charge is not an oxidation state: in a salt it's usually smaller, and in an alloy it also counts how the atoms share the space.", "Our own script averages the atoms' charges, and gives any maximum of the density on a bond between two like atoms of a non-metal or metalloid to those atoms.", "Electrons between the atoms, as in an electride, count as an atom's unless the density has a maximum there.", "The values leave out spin–orbit coupling."], "values": {"mean_charges_e": {"Sr": 1.33, "Sn": -0.9, "Si": -0.88}, "mean_basin_volumes_Å3": {"Sr": 20.1, "Sn": 40.6, "Si": 27.1}}, "structure": {"cell": {"a": 3.904, "b": 14.781, "c": 4.686}, "sites": [["Sr", "4i", 0, 0.1283, 0], ["Sn", "2c", 0.5, 0, 0.5], ["Si", "4j", 0, 0.2963, 0.5]], "relaxed_in": "r²SCAN", "starting_structure": "a calculated one, made by putting other elements into a structure from the Materials Project or the Crystallography Open Database and relaxing it with the learned potential PET-OMat"}, "ground_state": {"method": "r²SCAN", "program": "our DFT code", "energy_above_hull_meV_per_atom": 53, "magnetic_order": "none"}, "run_times": {"this_property": ["Our DFT code, r²SCAN single point with Bader charges (5 atoms, 756 k-points): 21 s on 4 vCPUs (Intel Xeon)."]}}